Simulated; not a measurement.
{"formula": "KCaBiF6", "space_group": "P-6", "property": "band gap", "method": {"name": "HSE06, without phonons or spin–orbit coupling, but for the values that name the coupling", "program": "dft", "known_error": "In our tests on 56 compounds of Tl, Pb or Bi, HSE06 without spin–orbit coupling missed the measured gap by 0.5 eV on average, and was usually too wide."}, "notes": ["The change that spin–orbit coupling makes to the gap is from HSE06 made self-consistent with it.", "In our tests on 16 gaps under 4 eV, HSE06 with the coupling was 0.2 eV narrower than measured on average, and it can be 1 eV narrower in an ionic crystal."], "structure": {"cell": {"a": 6.346, "c": 3.562}, "sites": [["K", "1a", 0, 0, 0], ["Ca", "1d", "1/3", "2/3", 0.5], ["Bi", "1e", "2/3", "1/3", 0], ["F", "3j", 0.079, 0.4304, 0], ["F", "3k", 0.3833, 0.2843, 0.5]], "relaxed_in": "r²SCAN", "starting_structure": "a calculated one, made by putting other elements into a structure from the Materials Project or the Crystallography Open Database and relaxing it with the learned potential PET-OMat"}, "values": {"band_gap_eV": 6.96, "gap_type": "indirect", "valence_top_at": "A", "conduction_bottom_at": "M", "least_direct_gap_eV": 7.05, "least_direct_gap_at": "A", "band_gap_with_spin_orbit_eV": 5.7, "least_direct_gap_with_spin_orbit_eV": 5.83}, "ground_state": {"method": "r²SCAN", "program": "dft", "energy_above_hull_meV_per_atom": 17, "band_gap_eV": 6.04, "band_gap_with_spin_orbit_eV": 4.78, "magnetic_order": "none"}, "run_times": {"this_property": ["HSE06 single point with band energies, 2 runs (9 atoms): 11 s (45 k-points, bands at 2 k-points) and 35 s (54 k-points, bands at 5 k-points) on 16 vCPUs (AMD EPYC).", "HSE06+SOC single point with band energies (9 atoms, 45 k-points, bands at 2 k-points): 68 s on 16 vCPUs (AMD EPYC).", "Together these used 30 vCPU-minutes."]}}